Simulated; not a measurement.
{"formula": "Pd5Ge", "space_group": "C2/m", "property": "Bader charges", "method": {"name": "r²SCAN, with Bader's analysis of the density", "program": "our DFT code", "known_error": "In our tests on over 100 crystals, our DFT code's and VASP's mean charges of an element differed by 0.01 e in the median, and by about 0.3 e at most, in perchlorates, where our DFT code's match a calculation with all the electrons."}, "notes": ["A Bader charge is not an oxidation state: in a salt it's usually smaller, and in an alloy it also counts how the atoms share the space.", "Our own script averages the atoms' charges, and gives any maximum of the density on a bond between two like atoms of a non-metal or metalloid to those atoms.", "Electrons between the atoms, as in an electride, count as an atom's unless the density has a maximum there."], "caution": "The crystal's structure or ground state is in some doubt; see the notes after the results.", "values": {"mean_charges_e": {"Pd": -0.12, "Ge": 0.58}, "mean_basin_volumes_Å3": {"Pd": 15.4, "Ge": 12.6}}, "structure": {"cell": {"a": 9.028, "b": 4.262, "c": 5.405, "beta": 120.54}, "sites": [["Pd", "2a", 0, 0, 0], ["Pd", "4i", 0.309, 0, 0.6758], ["Pd", "4i", 0.3573, 0, 0.2086], ["Ge", "2c", 0, 0, 0.5]], "relaxed_in": "r²SCAN", "starting_structure": "a calculated one from the Alexandria database"}, "ground_state": {"method": "r²SCAN", "program": "our DFT code", "energy_above_hull_meV_per_atom": 38, "magnetic_order": "none"}, "notes_on_the_results": {"notes": ["The remaining notes are on the crystal's structure and ground state.", "The crystal lies 38 meV per atom above another structure of this formula, one from the Materials Project in space group C2/m too but with its atoms arranged differently."]}, "run_times": {"this_property": ["Our DFT code, r²SCAN single point with Bader charges (6 atoms, 972 k-points): 34 s on 4 vCPUs (AMD EPYC)."]}}